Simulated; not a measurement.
{"formula": "MgNiF4", "space_group": "I4_1md", "property": "magnetic ordering temperature, exchange couplings and magnons", "method": {"name": "r²SCAN+U (U = 2.4 eV on Ni) fit to collinear orders' energies, with a classical Monte Carlo", "program": "The DFT code and UppASD 6.0.2", "known_error": "On oxides and fluorides with a U it was mostly too low, and came within a quarter of the measured ordering temperature for 7 of 9 in our first test but only 1 of 11 in a second, where it gave 0.1 to 2 times the measured one, and it was far too high for a ferromagnetic iodide."}, "notes": ["The couplings are from the energies of collinear orders, with the relaxed crystal held. 13 runs were made, in cells of up to 24 atoms. The k-meshes have 32 to 64 points.", "The magnons are from linear spin-wave theory without anisotropy.", "The Curie–Weiss temperature is much rougher than an ordering temperature, and can have the wrong sign where couplings compete.", "A coupling's neighbours are the number of such pairs that an atom of its first site has, on average.", "With the same couplings, quantum spins S would have mean-field and Curie–Weiss temperatures (S + 1)/S times as large as these classical ones.", "With a U the couplings and magnons may still be too strong. Classical spins order too low, which can hide that in the temperature.", "The remaining notes are on the crystal's structure and ground state.", "In our tests on five chlorides and bromides, the gap in r²SCAN with a U was up to 1.5 eV too narrow. We have tested no fluoride, whose gap may be several eV too narrow.", "r²SCAN+U can choose the wrong magnetic order, or give one to a crystal that really has none."], "structure": {"cell": {"a": 6.57, "c": 6.117}, "sites": [["Mg", "4a", 0, 0, 0], ["Ni", "4a", 0, 0, 0.4972], ["F", "8b", 0, 0.196, 0.7504], ["F", "8b", 0, 0.1982, 0.2456]], "relaxed_in": "r²SCAN+U (U = 2.4 eV on Ni)", "starting_structure": "a calculated one from the Alexandria database"}, "values": {"neel_temperature_K": 15, "mean_field_temperature_K": 28, "curie_weiss_temperature_K": -37, "model_keeps_the_order": true, "magnon_bandwidth_meV": 7.6, "fastest_magnon_speed_km_per_s": 2.4, "slowest_magnon_speed_km_per_s": 1.3, "mean_spins_with_what_they_induce_μB": {"Ni": 2.0}, "chief_couplings": [{"pair": "Ni–Ni", "distance_Å": 3.62, "neighbours": 4, "spins": "opposed", "J_meV": -2.12}, {"pair": "Ni–Ni", "distance_Å": 5.56, "neighbours": 8, "spins": "parallel", "J_meV": -0.05}, {"pair": "Ni–Ni", "distance_Å": 5.64, "neighbours": 4, "spins": "opposed", "J_meV": 0.02}, {"pair": "Ni–Ni", "distance_Å": 6.12, "neighbours": 2, "spins": "parallel", "J_meV": -0.08}, {"pair": "Ni–Ni", "distance_Å": 6.57, "neighbours": 2, "spins": "parallel", "J_meV": -0.26}, {"pair": "Ni–Ni", "distance_Å": 6.57, "neighbours": 2, "spins": "parallel", "J_meV": -0.02}]}, "ground_state": {"method": "r²SCAN+U", "program": "dft", "energy_above_hull_meV_per_atom": 1, "magnetic_order": "antiferromagnetic"}, "notes_on_the_results": {"notes": ["They are fitted to E = −Σ J e·e over pairs of unit vectors, so a positive J favours parallel spins. There are 6 couplings, out to 6.6 Å, which take in those of longer bonds. The fit misses the energies by 0.00 meV per spin, where those energies span 8.4 meV per spin.", "All of one atom's couplings add up to: Ni +7.29 meV. In such a sum each counts as positive where it favours this order. In the model, parallel spins lie 8.4 meV per spin above this order, with the structure held.", "In the model this order is stable against every small turn, so no spiral, canting or other order lies lower."]}, "run_times": {"this_property": ["r²SCAN+U single point, 13 runs (spin-polarised): from 10 s (12 atoms, 4×4×4 k-mesh) to 41 s (24 atoms, 32 k-points) on 4 vCPUs (AMD EPYC), summing to 6.2 min.", "UppASD, classical Heisenberg Monte Carlo temperature scan with the model's ground state and spin waves (2 spins and 22 couplings per cell, supercells of some thousands of spins): 24 s on 16 vCPUs (AMD EPYC).", "Together these used 31 vCPU-minutes."]}}